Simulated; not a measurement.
{"formula": "Sr2GaTaO6", "space_group": "C2/m", "property": "Bader charges", "method": {"name": "r²SCAN, with Bader's analysis of the density", "program": "our DFT code", "known_error": "In our tests on over 100 crystals, our DFT code's and VASP's mean charges of an element differed by 0.01 e in the median, and by about 0.3 e at most, in perchlorates, where our DFT code's match a calculation with all the electrons."}, "notes": ["A Bader charge is not an oxidation state: in a salt it's usually smaller, and in an alloy it also counts how the atoms share the space.", "Our own script averages the atoms' charges, and gives any maximum of the density on a bond between two like atoms of a non-metal or metalloid to those atoms.", "The values leave out spin–orbit coupling.", "The remaining notes are on the crystal's structure and ground state.", "In a wide-gap oxide of Ti, V, Nb, Ta, Mo or W, the gap in r²SCAN is typically 0 to 15% below the measured edge of absorption, by our tests."], "values": {"mean_charges_e": {"Sr": 1.63, "Ga": 2.04, "Ta": 2.98, "O": -1.38}, "mean_basin_volumes_Å3": {"Sr": 15.6, "Ga": 6.7, "Ta": 8.7, "O": 12.7}}, "structure": {"cell": {"a": 9.651, "b": 5.574, "c": 5.592, "beta": 125.39}, "sites": [["Sr", "4i", 0.2503, 0, 0.7515], ["Ga", "2a", 0, 0, 0], ["Ta", "2d", 0, 0.5, 0.5], ["O", "4i", 0.25, 0, 0.2885], ["O", "8j", 0.0197, 0.25, 0.7695]], "relaxed_in": "r²SCAN", "starting_structure": "a calculated one from the Alexandria database"}, "ground_state": {"method": "r²SCAN", "program": "our DFT code", "energy_above_hull_meV_per_atom": 0, "magnetic_order": "none"}, "run_times": {"this_property": ["Our DFT code, r²SCAN single point with Bader charges (10 atoms, 300 k-points): 23 s on 4 vCPUs (AMD EPYC)."]}}